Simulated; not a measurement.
{"formula": "ScRh2PtB", "space_group": "P4/mmm", "property": "relaxed structure and formation energy", "method": {"name": "r²SCAN", "program": "our DFT code", "known_error": "On alloys and other crystals with few anions or none in our tests, it missed measured formation enthalpies by 0.05 eV per atom and volumes by 1.5% on average. Its competing phases and elements may have used any of our builds. Put on one zero, their energies agreed within 0.13 meV per atom in nine of ten, but about one magnetic run in fifty ended in another state."}, "notes": ["A learned potential took the relaxation's first steps, and DFT finished it. No distortion of lower symmetry was looked for, except any that an order of spins or orbitals brings, so the crystal may be unstable against one.", "The values with spin–orbit coupling rest on a further run, with no atom moved. All the others leave it out. In our tests on six compounds, our DFT code and VASP differed by 0.01 eV per atom on average in the coupling's effect on the formation energy.", "The hull is built from a list of measured and predicted phases of these elements, in the same method. Most of those were relaxed by a learned potential and then loosely by DFT, which in a few left the potential's cell as it was.", "In our tests the cohesive energies of 22 transition metals missed by 0.4 eV per atom on average, and a compound carries its elements' errors in proportion.", "The states at the Fermi level are averaged over about 0.1 eV.", "The formation energy is relative to hcp Sc (ferromagnetic in r²SCAN, unlike the real metal; the moments lower that metal by about 40 meV per Sc atom), fcc Rh, fcc Pt and α-rhombohedral B.", "Our list of phases has no other structure of this formula, so none was compared."], "structure": {"cell": {"a": 4.127, "c": 4.123}, "sites": [["Sc", "1a", 0, 0, 0], ["Rh", "2e", 0, 0.5, 0.5], ["Pt", "1c", 0.5, 0.5, 0], ["B", "1d", 0.5, 0.5, 0.5]], "relaxed_in": "r²SCAN", "before_relaxation": {"source": "a calculated one from the Alexandria database", "space_group": "P4/mmm", "cell": {"a": 4.161, "c": 4.157}, "sites": [["Sc", "1a", 0, 0, 0], ["Rh", "2e", 0, 0.5, 0.5], ["Pt", "1c", 0.5, 0.5, 0], ["B", "1d", 0.5, 0.5, 0.5]]}}, "values": {"formation_energy_eV_per_atom": -0.854, "energy_above_hull_meV_per_atom": 22, "cohesive_energy_eV_per_atom": 6.21, "band_gap_eV": 0.0, "states_at_fermi_level_per_eV_per_atom": 0.04, "unenhanced_sommerfeld_coefficient_mJ_per_K2_per_mol_of_atoms": 0.09, "density_g_per_cm3": 10.8, "volume_Å3_per_atom": 14.05, "magnetic_order": "none", "formation_energy_with_spin_orbit_eV_per_atom": -0.841, "band_gap_with_spin_orbit_eV": 0.0, "states_at_fermi_level_with_spin_orbit_per_eV_per_atom": 0.03, "dimensions_of_bonding": 3, "is_polar": false, "nearest_neighbours_Å": {"Pt–B": 2.06, "Rh–B": 2.06, "Sc–Rh": 2.92}, "neighbours": {"Sc": "8 Rh at 2.92 Å and 4 Pt at 2.92 Å [cuboctahedron]", "Rh": "2 B at 2.06 Å (180° apart), 4 Sc at 2.92 Å, 4 Pt at 2.92 Å and 4 Rh at 2.92 Å", "Pt": "2 B at 2.06 Å (180° apart), 8 Rh at 2.92 Å and 4 Sc at 2.92 Å", "B": "2 Pt at 2.06 Å and 4 Rh at 2.06 Å [BPt₂Rh₄ octahedron]"}, "lowest_mixture_of_other_formulas": [{"formula": "Sc2Rh4Pt2B", "space_group": "I4/mmm", "share_of_atoms": 0.761, "formation_energy_eV_per_atom": -0.933, "structure_is_from": "Alexandria"}, {"formula": "RhB", "space_group": "P6_3/mmc", "share_of_atoms": 0.103, "formation_energy_eV_per_atom": -0.435, "structure_is_from": "the Materials Project"}, {"formula": "Sc2RhB6", "space_group": "Pbam", "share_of_atoms": 0.092, "formation_energy_eV_per_atom": -0.787, "structure_is_from": "the Materials Project"}, {"formula": "Sc4Pt12B", "space_group": "Im-3m", "share_of_atoms": 0.044, "formation_energy_eV_per_atom": -1.115, "structure_is_from": "our own calculations"}], "energy_above_that_mixture_meV_per_atom": 22}, "notes_on_the_results": {"notes": ["No lower state came from starting with parallel spins.", "It has no gap, as the valence and conduction bands overlap, by at least 0.53 eV.", "With spin–orbit coupling it has no gap, as the valence and conduction bands overlap by at least 0.30 eV. Without it there is none, as they overlap by at least 0.53 eV. The two overlaps come from different k-points, so a change in them needn't all be the coupling's."]}, "run_times": {"relaxation_and_ground_state": ["The learned potential PET-MAD, first guess at the structure, which DFT may not use (5 atoms): 14 s on 4 vCPUs (AMD EPYC).", "Our DFT code, r²SCAN single point, 5 runs (5 atoms): from 5 s (432 k-points, light settings) to 9 s (1,152 k-points) on 4 vCPUs (AMD EPYC), summing to 34 s.", "Our DFT code, r²SCAN relaxation (5 atoms, 588 k-points, 4 steps): 11 s on 4 vCPUs (AMD EPYC).", "Our DFT code, r²SCAN single point with band energies, 3 runs (5 atoms, 588 k-points): from 6 s (bands at 17 k-points) to 10 s (bands at 270 k-points) on 4 vCPUs (AMD EPYC), summing to 23 s.", "Our DFT code, r²SCAN single point with band energies (5 atoms, 588 k-points, bands at 907 k-points): 13 s on 16 vCPUs (AMD EPYC).", "Our DFT code, r²SCAN single point with density of states (5 atoms, 250 k-points, 2,000-point k-mesh for the density of states): 11 s on 4 vCPUs (AMD EPYC).", "Our DFT code, r²SCAN+SOC single point with density of states (5 atoms, 250 k-points, 2,000-point k-mesh for the density of states): 10 s on 16 vCPUs (AMD EPYC).", "Our DFT code, r²SCAN+SOC single point with band energies (5 atoms, 250 k-points, bands at 12 k-points): 11 s on 4 vCPUs (AMD EPYC).", "Together these used 13 vCPU-minutes."]}}